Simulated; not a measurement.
{"material": "Sr on InP(001)", "family": "semiconductors under one contact", "design": {"semiconductor": "InP", "face": "(001)", "contact": "Sr"}, "name": "Sr on InP(001)", "semiconductor": "InP", "semiconductor_face": "(001)", "contact": "Sr", "contact_structure": "fcc", "contact_space_group": "Fm-3m", "spin": "none, so any magnetic order is left out", "terminating_element": null, "segregated_element": null, "method": "Periodic cells of alternating semiconductor and contact, each with two interfaces and its own orientation of the contact, which takes the strain. The learned potential PET-MAD chose each cell's endings and arrangement. Our DFT code then relaxed all but the semiconductor's middle in r²SCAN (PAW, 480 eV). A barrier joins r²SCAN's Fermi level to the bulk's HSE06 band edges through the electrostatic potential in that middle, with spin–orbit coupling in the valence edge. It and the interface energy are means of the cell's two interfaces. The interface energy is against the bulk semiconductor and the strained contact, whose strain energy is the learned potential's, at the chemical potentials given, and against the pure element for any added atoms. A relaxation has settled once its forces are under 0.12 eV/Å and the next step promises under 0.03 eV, or once they are under 0.35 eV/Å and two steps have gained under 0.03 eV.", "check_against_measurements": {"summary": "The calculated electron barriers were compared with 84 published values, for cleanly laid metals and a few silicides on 16 semiconductors, and their difference between two semiconductors under one contact was 0.42 eV off (root mean square), or 0.38 eV without two partly finished cases. Diamond, SiC, GaN and ZnO were then set aside, as their barriers had been 0.6 to 1.2 eV off in separate checks of changing the contact, and on the other eleven it was 0.30 eV off, against 0.58 eV for predicting none, with barriers that were 0.16 eV too low on average, and nearly 0.4 eV on ZnS, ZnTe and CdTe. The difference between two contacts on one III–V crystal was worse than predicting none, and so was that between two nitrides or other such compounds on Si or Ge. On Ge, counting a later comparison, six of the seven contacts that were calculated under 0.35 eV measure 0.49 to 0.60. The ordered alloys, InAs, GaSb, AlSb, AlP, BP, BAs, BeTe, CdSe, the polar faces of CdS, compound contacts on any of these but Si and Ge, hole barriers, interface energies and the effect of changing the face are unchecked.", "properties": {"electron barrier": {"bar": "missed, with an error in a change of 0.42 eV, against a bar of 0.40 and 1.50 for predicting no change, once two partly finished cases are counted", "least_change_taken_as_resolved": "0.45 eV"}}, "failed": {"a barrier's change between two contacts on one III–V crystal": "an error in a change of 0.22 eV, against a bar of 0.40 and 0.17 for predicting no change", "a barrier's change between two nitrides or other such compounds on Si or Ge": "an error in a change of 0.36 eV, against a bar of 0.40 and 0.26 for predicting no change"}}, "notes": ["every interface is clean and at 0 K; the search lets the outer 3 to 4 Å of each crystal mix, which for a reactive metal can take up most or all of the contact, as that may be only 11 Å thick", "the search is short and can miss the lowest arrangement, and the barriers have no image lowering or band bending", "the k-mesh is shifted to leave out the zone's centre, so states at a band's very edge aren't sampled; a negative barrier means that the Fermi level lies in the band, and its size is rough", "VASP supplied the band edges' small steps from the k-mesh to the true extrema, and the spin–orbit shift"], "caution": "Some of these results are doubtful; see the notes after them.", "electron_barrier_eV": 0.01, "hole_barrier_eV": 1.32, "hse06_band_gap_eV": 1.34, "interface_energy_J_per_m2": -2.34, "values_are": "means over the cells", "cells_without_a_result": 0, "barrier_standard_error_eV": 0.14, "barrier_standard_error_is": "from these cells' scatter", "chemical_potentials_against_the_elements_eV": {"In": -0.38, "P": -0.38, "Sr": 0.0}, "cells": [{"contact_face": "(100)", "contact_strains_percent": [-3.2, -3.2], "area_angstrom2": 87.1, "formula": "In40P45Sr27", "electron_barrier_eV": -0.12, "hole_barrier_eV": 1.46, "interface_energy_J_per_m2": -2.38, "k_mesh": [4, 4, 1], "largest_force_eV_per_angstrom": 0.061, "relaxation_settled": true, "thickest_mixed_layer_angstrom": 6.4, "contact_atoms": 27, "contact_atoms_over_3.6_angstrom_from_the_semiconductors": 1, "structure_from_the_learned_potential": {"lattice_angstrom": [[4.174, 8.349, 0.0], [-8.349, 4.174, 0.0], [-2.364, 3.348, 37.847]], "species": ["P", "P", "P", "P", "Sr", "Sr", "Sr", "P", "Sr", "Sr", "In", "In", "In", "In", "In", "Sr", "P", "P", "P", "P", "P", "In", "In", "In", "In", "In", "P", "P", "P", "P", "P", "In", "In", "In", "In", "In", "P", "P", "P", "P", "P", "In", "In", "In", "In", "In", "P", "P", "P", "P", "P", "In", "In", "In", "In", "In", "P", "P", "P", "P", "P", "In", "In", "In", "In", "In", "P", "P", "P", "P", "P", "In", "In", "In", "In", "In", "P", "P", "P", "P", "P", "Sr", "In", "In", "In", "In", "In", "Sr", "Sr", "P", "Sr", "Sr", "Sr", "P", "P", "P", "Sr", "Sr", "Sr", "Sr", "Sr", "P", "Sr", "Sr", "Sr", "Sr", "Sr", "Sr", "Sr", "Sr", "Sr", "Sr"], "cartesian_positions_angstrom": [[-5.275, 8.472, -16.254], [-0.332, 1.994, -15.044], [-2.711, 5.635, -14.584], [-2.034, 10.862, -14.285], [-4.508, 8.425, -13.178], [-0.65, 3.962, -12.473], [-0.501, 8.431, -12.799], [1.6, 6.238, -12.621], [-0.11, 0.085, -12.434], [-4.5, 4.105, -12.045], [-3.005, 6.706, -10.658], [-6.27, 6.466, -10.648], [-2.513, 1.861, -10.6], [-2.055, 10.216, -10.315], [-5.121, 10.236, -10.292], [0.06, 6.341, -9.729], [-2.127, 4.178, -9.221], [2.144, 8.295, -8.926], [-6.287, 8.346, -8.859], [-2.108, 8.269, -8.646], [-6.236, 4.248, -9.075], [0.071, 8.421, -7.216], [-4.159, 4.228, -7.57], [-4.236, 8.318, -7.25], [0.095, 0.005, -7.475], [-0.125, 4.045, -7.403], [-4.157, 2.205, -5.93], [-4.178, 6.186, -5.903], [-4.176, 10.485, -5.916], [-0.006, 2.032, -5.921], [-0.002, 6.198, -5.94], [2.087, 6.262, -4.428], [-2.087, 2.087, -4.428], [-2.087, 6.262, -4.428], [-2.087, 10.436, -4.428], [-6.262, 6.262, -4.428], [2.087, 8.349, -2.952], [-2.087, 4.174, -2.952], [-2.087, 8.349, -2.952], [-6.262, 4.174, -2.952], [2.087, 4.174, -2.952], [-4.174, 8.349, -1.476], [0.0, 0.0, -1.476], [0.0, 4.174, -1.476], [0.0, 8.349, -1.476], [-4.174, 4.174, -1.476], [-4.174, 10.436, 0.0], [0.0, 2.087, 0.0], [0.0, 6.262, 0.0], [-4.174, 2.087, 0.0], [-4.174, 6.262, 0.0], [-2.087, 6.262, 1.476], [-2.087, 10.436, 1.476], [-6.262, 6.262, 1.476], [2.087, 6.262, 1.476], [-2.087, 2.087, 1.476], [-2.087, 8.349, 2.952], [-6.262, 4.174, 2.952], [2.087, 4.174, 2.952], [2.087, 8.349, 2.952], [-2.087, 4.174, 2.952], [0.0, 4.174, 4.428], [0.0, 8.349, 4.428], [-4.174, 4.174, 4.428], [-4.174, 8.349, 4.428], [0.0, 0.0, 4.428], [0.125, 6.245, 5.927], [-4.124, 2.089, 5.917], [-4.234, 6.263, 5.945], [-4.247, 10.44, 5.905], [-0.054, 2.092, 5.919], [-6.391, 6.384, 7.403], [2.14, 6.249, 7.571], [-2.08, 1.992, 7.472], [-2.004, 6.202, 7.215], [-2.116, 10.495, 7.258], [2.144, 8.328, 9.075], [-2.158, 8.372, 8.66], [-6.279, 4.204, 8.867], [-2.133, 4.119, 8.924], [-6.272, 8.386, 9.209], [-4.069, 6.201, 9.728], [-4.378, 3.045, 10.282], [-0.228, 8.339, 10.352], [-0.227, 4.655, 10.6], [-8.178, 4.155, 10.641], [-3.784, 9.265, 10.652], [-1.974, 2.245, 12.361], [1.978, 6.611, 12.14], [-4.17, 4.651, 12.646], [-2.026, 6.799, 12.876], [-6.467, 6.915, 12.423], [-2.064, 10.8, 13.144], [0.296, 8.203, 14.585], [-4.882, 8.98, 14.428], [-0.176, 2.438, 15.022], [-2.4, 8.687, 16.242], [3.459, 7.788, 15.55], [-3.208, 2.75, 15.707], [-5.44, 6.044, 15.592], [0.63, 5.258, 15.647], [-1.984, 11.588, 16.128], [-1.65, 11.66, 18.976], [-0.048, 2.249, 18.236], [-2.343, 5.639, 19.604], [-5.292, 8.858, 19.316], [0.721, 8.123, 18.746], [-5.56, 6.087, 22.311], [0.258, 4.766, 22.372], [-2.068, 8.5, 22.301], [3.648, 7.599, 21.702], [-2.884, 2.328, 21.986]]}, "structure_relaxed_in_r2scan": {"lattice_angstrom": [[4.174, 8.349, 0.0], [-8.349, 4.174, 0.0], [-2.365, 3.383, 37.887]], "species": ["P", "P", "P", "P", "Sr", "Sr", "Sr", "P", "Sr", "Sr", "In", "In", "In", "In", "In", "Sr", "P", "P", "P", "P", "P", "In", "In", "In", "In", "In", "P", "P", "P", "P", "P", "In", "In", "In", "In", "In", "P", "P", "P", "P", "P", "In", "In", "In", "In", "In", "P", "P", "P", "P", "P", "In", "In", "In", "In", "In", "P", "P", "P", "P", "P", "In", "In", "In", "In", "In", "P", "P", "P", "P", "P", "In", "In", "In", "In", "In", "P", "P", "P", "P", "P", "Sr", "In", "In", "In", "In", "In", "Sr", "Sr", "P", "Sr", "Sr", "Sr", "P", "P", "P", "Sr", "Sr", "Sr", "Sr", "Sr", "P", "Sr", "Sr", "Sr", "Sr", "Sr", "Sr", "Sr", "Sr", "Sr", "Sr"], "cartesian_positions_angstrom": [[-5.232, 8.514, -16.189], [-0.301, 2.028, -15.09], [-2.695, 5.64, -14.55], [-2.028, 10.926, -14.299], [-4.448, 8.475, -13.182], [-0.572, 3.955, -12.558], [-0.496, 8.394, -12.886], [1.594, 6.229, -12.6], [-0.105, 0.085, -12.481], [-4.469, 4.09, -12.091], [-3.013, 6.68, -10.597], [-6.271, 6.453, -10.602], [-2.377, 1.892, -10.555], [-2.008, 10.157, -10.379], [-5.128, 10.266, -10.27], [0.048, 6.365, -9.742], [-2.131, 4.211, -9.19], [2.124, 8.3, -8.89], [-6.282, 8.347, -8.836], [-2.115, 8.264, -8.629], [-6.251, 4.195, -9.096], [0.06, 8.43, -7.206], [-4.176, 4.224, -7.585], [-4.236, 8.324, -7.238], [0.092, 0.004, -7.484], [-0.122, 4.05, -7.401], [-4.162, 2.214, -5.907], [-4.187, 6.185, -5.891], [-4.175, 10.488, -5.897], [-0.007, 2.03, -5.908], [-0.006, 6.201, -5.917], [2.087, 6.262, -4.428], [-2.087, 2.087, -4.428], [-2.087, 6.262, -4.428], [-2.087, 10.436, -4.428], [-6.262, 6.262, -4.428], [2.087, 8.349, -2.952], [-2.087, 4.174, -2.952], [-2.087, 8.349, -2.952], [-6.262, 4.174, -2.952], [2.087, 4.174, -2.952], [-4.174, 8.349, -1.476], [0.0, 0.0, -1.476], [0.0, 4.174, -1.476], [0.0, 8.349, -1.476], [-4.174, 4.174, -1.476], [-4.174, 10.436, 0.0], [0.0, 2.087, 0.0], [0.0, 6.262, 0.0], [-4.174, 2.087, 0.0], [-4.174, 6.262, 0.0], [-2.087, 6.262, 1.476], [-2.087, 10.436, 1.476], [-6.262, 6.262, 1.476], [2.087, 6.262, 1.476], [-2.087, 2.087, 1.476], [-2.087, 8.349, 2.952], [-6.262, 4.174, 2.952], [2.087, 4.174, 2.952], [2.087, 8.349, 2.952], [-2.087, 4.174, 2.952], [0.0, 4.174, 4.428], [0.0, 8.349, 4.428], [-4.174, 4.174, 4.428], [-4.174, 8.349, 4.428], [0.0, 0.0, 4.428], [0.135, 6.249, 5.903], [-4.124, 2.088, 5.899], [-4.232, 6.269, 5.921], [-4.243, 10.447, 5.896], [-0.053, 2.094, 5.906], [-6.386, 6.384, 7.406], [2.141, 6.258, 7.586], [-2.079, 1.995, 7.478], [-1.995, 6.217, 7.202], [-2.108, 10.496, 7.254], [2.095, 8.336, 9.087], [-2.16, 8.376, 8.655], [-6.274, 4.201, 8.847], [-2.121, 4.144, 8.875], [-6.23, 8.389, 9.196], [-4.047, 6.212, 9.732], [-4.331, 3.057, 10.255], [-0.269, 8.297, 10.406], [-0.206, 4.537, 10.558], [-8.192, 4.132, 10.592], [-3.811, 9.267, 10.598], [-1.986, 2.219, 12.432], [1.961, 6.586, 12.178], [-4.176, 4.658, 12.629], [-2.065, 6.808, 12.907], [-6.478, 6.828, 12.483], [-1.994, 10.72, 13.123], [0.365, 8.211, 14.531], [-4.87, 8.938, 14.368], [-0.147, 2.395, 15.063], [-2.391, 8.628, 16.247], [3.489, 7.755, 15.593], [-3.184, 2.737, 15.791], [-5.413, 6.018, 15.651], [0.598, 5.245, 15.624], [-1.948, 11.525, 16.064], [-1.695, 11.581, 18.935], [-0.087, 2.274, 18.297], [-2.443, 5.603, 19.56], [-5.245, 8.96, 19.303], [0.676, 8.102, 18.832], [-5.56, 6.08, 22.317], [0.277, 4.818, 22.362], [-2.066, 8.546, 22.234], [3.688, 7.687, 21.691], [-2.912, 2.387, 21.964]]}}, {"contact_face": "(100)", "contact_strains_percent": [-3.2, -3.2], "area_angstrom2": 69.7, "formula": "In33P37Sr22", "electron_barrier_eV": 0.15, "hole_barrier_eV": 1.18, "interface_energy_J_per_m2": -2.3, "rough_electron_barriers_at_the_semiconductors_upper_and_lower_faces_from_the_field_in_its_middle_eV": [0.08, 0.22], "k_mesh": [4, 4, 1], "largest_force_eV_per_angstrom": 0.102, "relaxation_settled": true, "thickest_mixed_layer_angstrom": 6.4, "contact_atoms": 22, "contact_atoms_over_3.6_angstrom_from_the_semiconductors": 1, "structure_from_the_learned_potential": {"lattice_angstrom": [[8.349, 0.0, 0.0], [0.0, 8.349, 0.0], [2.315, 3.134, 39.725]], "species": ["P", "P", "P", "Sr", "Sr", "Sr", "Sr", "P", "P", "Sr", "In", "In", "In", "In", "P", "P", "P", "P", "In", "In", "In", "In", "P", "P", "P", "P", "In", "In", "In", "In", "P", "P", "P", "P", "In", "In", "In", "In", "P", "P", "P", "P", "In", "In", "In", "In", "P", "P", "P", "P", "In", "In", "In", "In", "P", "P", "P", "P", "In", "In", "In", "In", "P", "P", "P", "P", "In", "Sr", "In", "In", "Sr", "P", "P", "In", "Sr", "Sr", "Sr", "In", "P", "Sr", "Sr", "Sr", "Sr", "P", "Sr", "Sr", "Sr", "Sr", "Sr", "Sr", "Sr", "Sr"], "cartesian_positions_angstrom": [[1.954, 5.668, -16.433], [4.116, 1.52, -14.698], [8.315, 2.131, -14.14], [2.051, 4.285, -13.674], [2.167, 0.274, -12.799], [5.792, 3.703, -13.31], [6.369, 0.049, -12.999], [4.172, 6.167, -12.112], [8.349, 6.105, -12.003], [0.051, 3.286, -10.82], [2.933, 2.321, -10.484], [5.653, 1.911, -10.379], [2.144, 6.229, -10.357], [6.183, 6.128, -10.367], [2.128, 4.206, -8.788], [6.254, 4.045, -8.837], [2.075, 0.113, -9.062], [6.231, -0.114, -8.9], [4.2, 4.183, -7.289], [4.11, 8.336, -7.46], [-0.004, 4.194, -7.29], [0.024, 8.355, -7.492], [4.171, 6.298, -5.9], [4.172, 2.045, -5.921], [0.007, 6.317, -5.916], [0.002, 2.052, -5.927], [6.262, 2.087, -4.428], [6.262, 6.262, -4.428], [2.087, 2.087, -4.428], [2.087, 6.262, -4.428], [6.262, 4.174, -2.952], [6.262, 0.0, -2.952], [2.087, 4.174, -2.952], [2.087, 0.0, -2.952], [0.0, 8.349, -1.476], [0.0, 4.174, -1.476], [4.174, 8.349, -1.476], [4.174, 4.174, -1.476], [0.0, 2.087, 0.0], [0.0, 6.262, 0.0], [4.174, 2.087, 0.0], [4.174, 6.262, 0.0], [2.087, 6.262, 1.476], [2.087, 2.087, 1.476], [6.262, 6.262, 1.476], [6.262, 2.087, 1.476], [2.087, 0.0, 2.952], [2.087, 4.174, 2.952], [6.262, 0.0, 2.952], [6.262, 4.174, 2.952], [4.174, 4.174, 4.428], [4.174, 8.349, 4.428], [0.0, 4.174, 4.428], [0.0, 0.0, 4.428], [4.222, 6.27, 5.882], [4.221, 2.076, 5.921], [-0.064, 6.275, 5.917], [-0.049, 2.063, 5.938], [6.254, 1.999, 7.501], [6.227, 6.154, 7.467], [2.083, 2.19, 7.29], [2.09, 6.403, 7.234], [2.271, 4.348, 8.648], [6.174, 4.084, 9.038], [2.231, 0.074, 8.837], [6.187, 8.197, 9.068], [0.215, 4.226, 10.012], [3.471, 2.866, 10.694], [8.472, -0.023, 10.226], [4.039, 7.969, 10.711], [5.997, 5.348, 11.68], [8.654, 2.205, 11.641], [0.372, 6.376, 12.064], [3.099, 5.883, 12.766], [2.027, 0.535, 13.365], [6.365, 0.898, 13.048], [0.515, 3.976, 13.972], [4.198, 3.5, 14.286], [8.353, 0.473, 15.731], [6.292, 6.438, 15.795], [6.333, 2.452, 16.799], [2.234, 6.556, 16.157], [2.092, 2.332, 16.965], [8.433, 4.734, 17.154], [4.066, 5.046, 19.38], [4.242, 0.844, 20.264], [8.372, 3.781, 20.072], [8.216, -0.738, 18.892], [2.92, 3.199, 23.441], [1.842, 7.036, 23.042], [6.762, 2.015, 23.627], [5.997, 6.308, 22.683]]}, "structure_relaxed_in_r2scan": {"lattice_angstrom": [[8.349, 0.0, 0.0], [0.0, 8.349, 0.0], [2.2, 2.802, 39.972]], "species": ["P", "P", "P", "Sr", "Sr", "Sr", "Sr", "P", "P", "Sr", "In", "In", "In", "In", "P", "P", "P", "P", "In", "In", "In", "In", "P", "P", "P", "P", "In", "In", "In", "In", "P", "P", "P", "P", "In", "In", "In", "In", "P", "P", "P", "P", "In", "In", "In", "In", "P", "P", "P", "P", "In", "In", "In", "In", "P", "P", "P", "P", "In", "In", "In", "In", "P", "P", "P", "P", "In", "Sr", "In", "In", "Sr", "P", "P", "In", "Sr", "Sr", "Sr", "In", "P", "Sr", "Sr", "Sr", "Sr", "P", "Sr", "Sr", "Sr", "Sr", "Sr", "Sr", "Sr", "Sr"], "cartesian_positions_angstrom": [[2.102, 5.803, -16.503], [3.927, 1.518, -14.834], [8.245, 2.224, -14.15], [2.036, 4.374, -13.682], [2.124, 0.288, -12.73], [5.675, 3.654, -13.316], [6.313, 0.045, -13.104], [4.164, 6.18, -12.064], [8.363, 6.183, -11.997], [0.04, 3.345, -10.9], [2.946, 2.351, -10.465], [5.666, 1.909, -10.368], [2.152, 6.247, -10.32], [6.196, 6.17, -10.375], [2.122, 4.204, -8.786], [6.252, 4.066, -8.862], [2.1, 0.142, -9.053], [6.219, -0.106, -8.875], [4.207, 4.183, -7.305], [4.108, 8.3, -7.443], [-0.014, 4.197, -7.312], [0.034, 8.358, -7.509], [4.17, 6.277, -5.869], [4.173, 2.042, -5.921], [0.006, 6.318, -5.917], [0.001, 2.055, -5.925], [6.262, 2.087, -4.428], [6.262, 6.262, -4.428], [2.087, 2.087, -4.428], [2.087, 6.262, -4.428], [6.262, 4.174, -2.952], [6.262, 0.0, -2.952], [2.087, 4.174, -2.952], [2.087, 0.0, -2.952], [0.0, 8.349, -1.476], [0.0, 4.174, -1.476], [4.174, 8.349, -1.476], [4.174, 4.174, -1.476], [0.0, 2.087, 0.0], [0.0, 6.262, 0.0], [4.174, 2.087, 0.0], [4.174, 6.262, 0.0], [2.087, 6.262, 1.476], [2.087, 2.087, 1.476], [6.262, 6.262, 1.476], [6.262, 2.087, 1.476], [2.087, 0.0, 2.952], [2.087, 4.174, 2.952], [6.262, 0.0, 2.952], [6.262, 4.174, 2.952], [4.174, 4.174, 4.428], [4.174, 8.349, 4.428], [0.0, 4.174, 4.428], [0.0, 0.0, 4.428], [4.184, 6.267, 5.896], [4.184, 2.086, 5.884], [0.033, 6.269, 5.922], [0.032, 2.088, 5.908], [6.276, 2.097, 7.334], [6.278, 6.188, 7.351], [2.124, 2.166, 7.395], [2.124, 6.257, 7.419], [2.31, 4.213, 8.913], [6.111, 4.097, 8.896], [2.201, 0.05, 8.852], [6.191, 8.376, 8.889], [0.032, 4.174, 10.035], [2.88, 3.809, 11.803], [8.411, 0.123, 10.212], [4.102, 9.17, 10.486], [5.672, 6.149, 10.801], [8.504, 2.229, 11.861], [0.144, 6.299, 11.732], [4.322, 6.365, 13.806], [1.799, 0.056, 13.2], [6.172, 0.847, 13.405], [-0.421, 4.413, 13.95], [4.463, 3.734, 14.902], [8.354, 0.179, 15.887], [6.219, 6.483, 16.576], [6.411, 2.217, 17.124], [2.206, 6.424, 16.468], [2.076, 2.241, 16.738], [8.419, 4.506, 17.232], [4.154, 4.734, 19.592], [4.074, 0.584, 20.45], [8.59, 3.789, 20.109], [8.412, -0.584, 19.327], [3.211, 3.198, 23.72], [1.823, 6.929, 23.339], [6.795, 1.896, 23.46], [6.082, 6.207, 22.884]]}}], "notes_on_the_results": {"notes": ["in cells 1 and 2 the two interfaces together are rich in the semiconductor's anions, as the search could choose among a face's endings and add atoms; a real contact with fewer to draw on could have another barrier", "the chemical potentials given are in the middle of the range that the two crystals allow; the search could add or remove atoms at those, as if from a reservoir, and the interface energy includes what that gained; had the two crystals been their only source, with pure elements left over, the same cells would give about −2.2 J/m², or less if those elements reacted in turn", "at electron barriers under 0.09 eV the Fermi level is inside r²SCAN's own conduction band, whose electrons may hold the barrier up", "in all of its cells the two crystals have mixed, so the interface isn't abrupt: the barrier there is that of the mixed layer found, and not of the contact's own crystal and face, and the interface energy includes the heat of that reaction, as far as this thin cell and short search let it go", "in cell 2 the thin contact has sheared, changed its structure or lost its order, as most atoms in its middle have left its crystal's sites, and the interface energy includes what that gained"]}, "run_times": ["structure search with the learned potential PET-MAD, 2 runs (92 to 112 atoms): 343 to 443 s each on 16 vCPUs (AMD EPYC, Intel Xeon).", "r²SCAN relaxation in our DFT code, 2 runs (92 to 112 atoms): 95 to 231 s each on 16 vCPUs (AMD EPYC, Intel Xeon).", "r²SCAN single point in our DFT code (112 atoms): 460 s on 16 vCPUs (AMD EPYC).", "r²SCAN single point in our DFT code (92 atoms): 105 s on 16 vCPUs (AMD EPYC)."]}